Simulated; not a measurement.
{"material": "monolayer MoTe₂ on Ni(110)", "family": "contacts to monolayer semiconductors", "design": {"channel": "MoTe2", "contact": "Ni", "face": "(110)"}, "system": "monolayer MoTe₂ on Ni(110)", "channel": "MoTe₂", "contact": "Ni", "contact_structure": "fcc", "contact_face": "(110)", "method": "One unstrained sheet on a slab of the contact, relaxed in r²SCAN+rVV10 by our DFT code, with 0.1 eV of Gaussian smearing, from a structure that the learned potential PET-MAD had chosen and relaxed. The free sheet's HSE06 band edges, with spin–orbit shifts from r²SCAN in VASP, are placed by the electrostatic potential at the sheet's innermost atoms. The values are the cells' weighted mean.", "check_against_measurements": {"summary": "Against published spectra of 18 monolayers on clean conductors (such as those of Bruix et al.), hole barriers were 0.20 eV off (root mean square, and 0.64 at worst), and the change from one channel to another 0.13 eV off, while three monolayer transistors' electron barriers (Xing et al. and Liu et al.) were 0.16 to 0.63 eV under the calculated ones. The change from one contact to another is much less sure: in those spectra it was 0.23 eV off, no better than predicting no change (0.20), and in devices, mostly of thicker flakes that were calculated as one sheet, it was 0.34 eV off against 0.42, a gain that rests on one laboratory's series, with only 5 of 14 large calculated changes measured at half their size or more. One more measured contact gave no result, as its relaxation didn't settle. A later comparison, with one spectrum each of MoSSe, WSSe, PtTe₂, phosphorene, arsenene and PbI₂ (such as that of Sakano et al.), was worse: their hole barriers were 0.38 eV off (0.73 for phosphorene), and a change of channel 0.41 eV, against 0.73 for predicting none. Beyond those, only the dichalcogenides of Mo and W, PtSe₂, InSe and GaSe were compared. The other properties, the metallic compounds and most of the other contacts weren't.", "properties": {"electron barrier": {"bar": "missed, with an error of 0.23 eV in a change of contact in spectra, against 0.20 for predicting no change, though it met the bar in devices and, over all the spectra, for a change of channel", "least_change_taken_as_resolved": "0.45 eV"}, "hole barrier": {"bar": "missed, with an error of 0.23 eV in a change of contact in spectra, against 0.20 for predicting no change, though it met the bar in devices and, over all the spectra, for a change of channel", "least_change_taken_as_resolved": "0.45 eV"}}, "failed": {"a barrier's change between two contacts, against spectra": "an error in a change of 0.23 eV, against a bar of 0.40 and 0.20 for predicting no change, though it beat that against devices"}}, "limits": "This is an ideal, clean and static contact to an undoped sheet, unlike a metal that is evaporated straight onto one. The free sheet's edges are moved rigidly, which leaves out the contact's screening of the gap and the mixing of their states. Barriers read from transistors can be far lower. Only pure Fe, Co and Ni have spin, and no charge density wave is looked for, though a contact's free top layer can relax into one. The sheet can shift one thin slab's work function by up to about 0.3 eV.", "caution": "Some of these results are doubtful; see the notes after them.", "definitions": "The electron barrier is the sheet's conduction edge less the Fermi level, and the hole barrier the Fermi level less its valence edge. The spacing is between the two facing planes of atoms. The work of separation parts the two without letting either relax.", "free_sheet": {"structure": "2H", "lattice_A": [3.539, 3.539], "ionisation_energy_eV": 5.079, "electron_affinity_eV": 3.703}, "values": {"electron_barrier_eV": 0.71, "hole_barrier_eV": 0.666, "work_function_of_slab_underside_eV": 4.389, "vacuum_level_change_on_adding_sheet_eV": -0.051, "rigid_work_of_separation_J_per_m2": 1.543, "spacing_between_outer_planes_A": 2.125}, "cells": [{"contact_thickness": "7 planes", "contact_strains": [0.021, 0.0003], "area_A2": 43.38, "weight": 0.5, "values": {"electron_barrier_eV": 0.727, "hole_barrier_eV": 0.649, "work_function_of_slab_underside_eV": 4.26, "vacuum_level_change_on_adding_sheet_eV": 0.081, "rigid_work_of_separation_J_per_m2": 1.621, "spacing_between_outer_planes_A": 2.073}, "largest_force_eV_per_A": 0.006, "structure_from_learned_potential": {"cell_A": [[3.539, 0.0, 0.0], [-0.0, 12.259, 0.0], [0.0, 0.0, 26.829]], "symbols": ["Mo", "Te", "Te", "Mo", "Te", "Te", "Mo", "Te", "Te", "Mo", "Te", "Te", "Ni", "Ni", "Ni", "Ni", "Ni", "Ni", "Ni", "Ni", "Ni", "Ni", "Ni", "Ni", "Ni", "Ni", "Ni", "Ni", "Ni", "Ni", "Ni", "Ni", "Ni", "Ni", "Ni", "Ni", "Ni", "Ni", "Ni", "Ni", "Ni", "Ni", "Ni", "Ni", "Ni", "Ni", "Ni"], "positions_A": [[3.536, 12.112, 17.965], [3.541, 14.212, 19.763], [3.541, 14.247, 16.323], [5.309, 15.344, 18.031], [5.304, 17.352, 19.829], [5.306, 17.27, 16.075], [3.533, 18.284, 18.012], [3.541, 20.411, 19.737], [3.542, 20.402, 16.283], [5.31, 21.52, 17.977], [5.307, 23.482, 19.792], [5.309, 23.413, 15.888], [-0.002, -0.003, 14.236], [0.0, 2.453, 13.996], [-0.002, 4.914, 14.176], [0.003, 7.356, 14.012], [0.002, 9.796, 14.159], [1.769, 11.032, 12.963], [1.769, 1.203, 12.951], [1.769, 3.69, 12.942], [1.77, 6.121, 12.942], [1.771, 8.595, 12.94], [0.0, 9.807, 11.719], [0.0, 0.0, 11.719], [0.0, 2.452, 11.719], [0.0, 4.904, 11.719], [0.0, 7.355, 11.719], [1.769, 8.581, 10.52], [1.769, 11.033, 10.52], [1.769, 1.226, 10.52], [1.769, 3.678, 10.52], [1.769, 6.129, 10.52], [0.0, 7.355, 9.318], [0.0, 9.807, 9.318], [0.0, 0.0, 9.318], [0.0, 2.452, 9.318], [0.0, 4.904, 9.318], [1.769, 6.129, 8.062], [1.769, 8.581, 8.062], [1.769, 11.033, 8.062], [1.769, 1.226, 8.062], [1.769, 3.678, 8.062], [0.0, 4.904, 7.0], [0.0, 7.355, 7.0], [0.0, 9.807, 7.0], [0.0, 12.259, 7.0], [0.0, 2.452, 7.0]]}, "structure_after_dft": {"cell_A": [[3.539, 0.0, 0.0], [-0.0, 12.259, 0.0], [0.0, 0.0, 26.829]], "symbols": ["Mo", "Te", "Te", "Mo", "Te", "Te", "Mo", "Te", "Te", "Mo", "Te", "Te", "Ni", "Ni", "Ni", "Ni", "Ni", "Ni", "Ni", "Ni", "Ni", "Ni", "Ni", "Ni", "Ni", "Ni", "Ni", "Ni", "Ni", "Ni", "Ni", "Ni", "Ni", "Ni", "Ni", "Ni", "Ni", "Ni", "Ni", "Ni", "Ni", "Ni", "Ni", "Ni", "Ni", "Ni", "Ni"], "positions_A": [[3.538, 12.124, 17.972], [3.538, 14.196, 19.806], [3.538, 14.268, 16.344], [5.307, 15.319, 18.072], [5.307, 17.332, 19.876], [5.307, 17.273, 16.161], [3.537, 18.282, 18.055], [3.538, 20.399, 19.784], [3.538, 20.379, 16.304], [5.308, 21.477, 18.004], [5.307, 23.469, 19.802], [5.308, 23.39, 15.981], [0.0, -0.009, 14.25], [-0.0, 2.439, 14.015], [-0.0, 4.904, 14.171], [-0.0, 7.375, 14.028], [-0.0, 9.808, 14.158], [1.769, 11.035, 12.958], [1.769, 1.205, 12.946], [1.769, 3.688, 12.937], [1.769, 6.128, 12.939], [1.769, 8.595, 12.932], [0.0, 9.807, 11.717], [0.0, 0.0, 11.717], [0.0, 2.452, 11.717], [0.0, 4.904, 11.717], [0.0, 7.355, 11.717], [1.769, 8.581, 10.512], [1.769, 11.033, 10.512], [1.769, 1.226, 10.512], [1.769, 3.678, 10.512], [1.769, 6.129, 10.512], [0.0, 7.355, 9.287], [0.0, 9.807, 9.287], [0.0, 0.0, 9.287], [0.0, 2.452, 9.287], [0.0, 4.904, 9.287], [1.769, 6.129, 8.055], [1.769, 8.581, 8.055], [1.769, 11.033, 8.055], [1.769, 1.226, 8.055], [1.769, 3.678, 8.055], [0.0, 4.904, 6.962], [0.0, 7.355, 6.962], [0.0, 9.807, 6.962], [0.0, 12.259, 6.962], [0.0, 2.452, 6.962]]}}, {"contact_thickness": "8 planes", "contact_strains": [0.021, 0.0003], "area_A2": 43.38, "weight": 0.5, "values": {"electron_barrier_eV": 0.692, "hole_barrier_eV": 0.684, "work_function_of_slab_underside_eV": 4.518, "vacuum_level_change_on_adding_sheet_eV": -0.183, "rigid_work_of_separation_J_per_m2": 1.466, "spacing_between_outer_planes_A": 2.177}, "largest_force_eV_per_A": 0.039, "structure_from_learned_potential": {"cell_A": [[3.539, 0.0, 0.0], [-0.0, 12.259, 0.0], [0.0, 0.0, 28.029]], "symbols": ["Mo", "Te", "Te", "Mo", "Te", "Te", "Mo", "Te", "Te", "Mo", "Te", "Te", "Ni", "Ni", "Ni", "Ni", "Ni", "Ni", "Ni", "Ni", "Ni", "Ni", "Ni", "Ni", "Ni", "Ni", "Ni", "Ni", "Ni", "Ni", "Ni", "Ni", "Ni", "Ni", "Ni", "Ni", "Ni", "Ni", "Ni", "Ni", "Ni", "Ni", "Ni", "Ni", "Ni", "Ni", "Ni", "Ni", "Ni", "Ni", "Ni", "Ni"], "positions_A": [[1.77, 3.138, 19.24], [1.768, 5.152, 21.029], [1.77, 5.061, 17.277], [3.536, 6.082, 19.211], [3.543, 8.205, 20.937], [3.543, 8.197, 17.476], [1.773, 9.31, 19.177], [1.772, 11.27, 20.998], [1.772, 11.213, 17.11], [3.539, 12.171, 19.175], [3.542, 14.268, 20.976], [3.542, 14.303, 17.533], [-0.002, -0.008, 15.429], [0.001, 2.451, 15.197], [-0.002, 4.915, 15.376], [0.002, 7.356, 15.216], [0.002, 9.796, 15.354], [1.769, 11.032, 14.162], [1.769, 1.202, 14.152], [1.769, 3.69, 14.144], [1.769, 6.122, 14.144], [1.771, 8.594, 14.14], [0.0, 9.807, 12.925], [0.0, 0.0, 12.925], [0.0, 2.452, 12.925], [0.0, 4.904, 12.925], [0.0, 7.355, 12.925], [1.769, 8.581, 11.713], [1.769, 11.033, 11.713], [1.769, 1.226, 11.713], [1.769, 3.678, 11.713], [1.769, 6.129, 11.713], [0.0, 7.355, 10.511], [0.0, 9.807, 10.511], [0.0, 0.0, 10.511], [0.0, 2.452, 10.511], [0.0, 4.904, 10.511], [1.769, 6.129, 9.316], [1.769, 8.581, 9.316], [1.769, 11.033, 9.316], [1.769, 1.226, 9.316], [1.769, 3.678, 9.316], [0.0, 4.904, 8.054], [0.0, 7.355, 8.054], [0.0, 9.807, 8.054], [0.0, 12.259, 8.054], [0.0, 2.452, 8.054], [1.769, 3.678, 7.0], [1.769, 6.129, 7.0], [1.769, 8.581, 7.0], [1.769, 11.033, 7.0], [1.769, 1.226, 7.0]]}, "structure_after_dft": {"cell_A": [[3.539, 0.0, 0.0], [-0.0, 12.259, 0.0], [0.0, 0.0, 28.029]], "symbols": ["Mo", "Te", "Te", "Mo", "Te", "Te", "Mo", "Te", "Te", "Mo", "Te", "Te", "Ni", "Ni", "Ni", "Ni", "Ni", "Ni", "Ni", "Ni", "Ni", "Ni", "Ni", "Ni", "Ni", "Ni", "Ni", "Ni", "Ni", "Ni", "Ni", "Ni", "Ni", "Ni", "Ni", "Ni", "Ni", "Ni", "Ni", "Ni", "Ni", "Ni", "Ni", "Ni", "Ni", "Ni", "Ni", "Ni", "Ni", "Ni", "Ni", "Ni"], "positions_A": [[1.768, 3.536, 19.356], [1.768, 5.586, 21.096], [1.768, 5.456, 17.382], [3.537, 6.513, 19.26], [3.537, 8.595, 21.031], [3.537, 8.622, 17.506], [1.768, 9.672, 19.268], [1.767, 11.654, 21.119], [1.768, 11.69, 17.413], [3.536, 12.654, 19.329], [3.537, 14.722, 21.13], [3.537, 14.741, 17.63], [0.001, -0.04, 15.384], [-0.0, 2.454, 15.236], [-0.0, 4.934, 15.357], [0.0, 7.383, 15.283], [-0.0, 9.788, 15.266], [1.769, 11.031, 14.153], [1.77, 1.216, 14.156], [1.769, 3.692, 14.148], [1.769, 6.136, 14.148], [1.769, 8.578, 14.135], [0.0, 9.807, 12.913], [0.0, 0.0, 12.913], [0.0, 2.452, 12.913], [0.0, 4.904, 12.913], [0.0, 7.355, 12.913], [1.769, 8.581, 11.696], [1.769, 11.033, 11.696], [1.769, 1.226, 11.696], [1.769, 3.678, 11.696], [1.769, 6.129, 11.696], [0.0, 7.355, 10.485], [0.0, 9.807, 10.485], [0.0, 0.0, 10.485], [0.0, 2.452, 10.485], [0.0, 4.904, 10.485], [1.769, 6.129, 9.264], [1.769, 8.581, 9.264], [1.769, 11.033, 9.264], [1.769, 1.226, 9.264], [1.769, 3.678, 9.264], [0.0, 4.904, 8.016], [0.0, 7.355, 8.016], [0.0, 9.807, 8.016], [0.0, 12.259, 8.016], [0.0, 2.452, 8.016], [1.769, 3.678, 6.93], [1.769, 6.129, 6.93], [1.769, 8.581, 6.93], [1.769, 11.033, 6.93], [1.769, 1.226, 6.93]]}}], "notes_on_the_results": {"notes": ["the sheet is chemically bound, by over 1 J/m², so mixed states may lie in its gap, and the barriers only say where the free sheet's edges would lie"]}, "run_times": ["starting structure from the learned potential PET-MAD, 2 runs (47 to 52 atoms): 50 s each on 16 vCPUs (AMD EPYC).", "r²SCAN+rVV10 relaxation in our DFT code (47 atoms): 1,408 s on 16 vCPUs (Intel Xeon).", "r²SCAN+rVV10 single point in our DFT code, 2 runs (47 to 52 atoms): 325 to 541 s each on 60 vCPUs (AMD EPYC).", "r²SCAN+rVV10 single points on the whole and its two parts in our DFT code (47 atoms): 1,294 s on 16 vCPUs (Intel Xeon).", "r²SCAN+rVV10 relaxation in our DFT code (52 atoms): 949 s on 60 vCPUs (AMD EPYC).", "r²SCAN+rVV10 single points on the whole and its two parts in our DFT code (52 atoms): 419 s on 60 vCPUs (AMD EPYC)."]}